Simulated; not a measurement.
{"formula": "MgSeO4", "space_group": "Cmcm", "property": "point defect", "of": {"defect": "O vacancy", "site": ["O", "8f", 0, 0.2444, 0.0406]}, "method": {"name": "HSE06 supercell at one k-point, with the atoms held where r²SCAN left them after a search in PBEsol, and corrected for its size", "program": "VASP 6.6.1, with our DFT code for the band gap and the permittivities, and pydefect 0.10.1 for the correction", "known_error": "Seven anion vacancies' levels were 0.5 eV from measured ones on average."}, "notes": ["Charges from +2 to 0 were calculated, in a supercell of 96 atoms whose images lie 10.9 Å apart. There, at one mean-value k-point, away from Γ, VASP relaxed five defect structures with PBEsol, and then, with r²SCAN, the best at each charge that the defect held. A relaxation stops, often at its first step in the second functional, once it is predicted to gain under 4 meV more in the first or 8 meV in the second, and that gain is counted. One that runs out of steps may have up to 50 meV left. The size correction (after Kumagai and Oba) uses a static permittivity of 5.5 to 9.4 by axis. Of two sites it is on the one that is lowest at a charge of +2, by 0.59 eV in PBEsol. Its other charges were started only there, and on another site its levels may differ.", "The remaining notes are on the crystal's structure and ground state.", "The gap in r²SCAN is typically 20 to 30% too narrow, by our tests."], "caution": "Some of these results are doubtful; see the notes after them.", "values": {"host_band_gap_eV": 5.34, "stable_charges": [1, 0], "further_charges_may_be_stable": true, "transition_levels": [{"charges": "+1/0", "above_valence_band_eV": 0.78, "below_conduction_band_eV": 4.56}]}, "structure": {"cell": {"a": 5.441, "b": 8.197, "c": 6.504}, "sites": [["Mg", "4a", 0, 0, 0], ["Se", "4c", 0, 0.3517, 0.25], ["O", "8f", 0, 0.2444, 0.0406], ["O", "8g", 0.2472, 0.4717, 0.25]], "relaxed_in": "r²SCAN", "starting_structure": "a calculated one from the Materials Project"}, "ground_state": {"method": "r²SCAN", "program": "our DFT code", "energy_above_hull_meV_per_atom": 0, "magnetic_order": "none"}, "notes_on_the_results": {"notes": ["VASP then ran HSE06 on two of the defect's structures and on the perfect cell, with the atoms held. Those are the states that were stable in r²SCAN or might become so, and the hybrid hasn't tested any other charge. The valence-band top is the perfect cell's highest level, moved by r²SCAN's step from its k-point to the true top, and the gap of 5.3 eV is HSE06's by our DFT code.", "As the Fermi level rises through the gap, the defect's charge goes from +1 to 0. (+1/0) lies 0.78 eV above the valence-band top and 4.56 eV below the conduction-band bottom. No negative state was found to be stable in the gap.", "Counting from the valence-band top, the study from r²SCAN's energies, in the same gap, has (+1/0) at 0.93 eV.", "At a charge of +1, with one unpaired electron and 73% of the atoms' spin on one O, its nearest Se (at first 1.62 Å away) moves about 0.2 Å inwards. At a charge of 0, its nearest Se (at first 1.62 Å away) moves about 0.2 Å inwards.", "No run was made at a negative charge, since the search stops where PBEsol shows no level of the defect's own for more electrons, so such a state isn't ruled out.", "The study in r²SCAN has these doubts, which the hybrid hasn't tested. At a charge of +2, the Se that has lost its O may regain a fourth bond by sharing an anion from nearby. Two thirds of such vacancies relaxed to that form in our runs, but no starting structure had it, and this one may have missed it. Of eight that missed it and were repeated in a larger supercell, two reached it there, in zircon-type YVO₄ and ScVO₄, and their energies fell by 1.7 and 1.0 eV. So here the energy at +2 may be too high, and a level too low or missing.", "HSE06 often makes so wide a gap too narrow, by a few tenths of an eV or, in the widest, by over 2 eV, so levels may lie further from one edge or both than is given, and one just inside the true gap may be missed."]}, "run_times": {"this_property": ["Our DFT code, r²SCAN single point (12 atoms, 60 k-points): 7 s on 4 vCPUs (AMD EPYC).", "Our DFT code, HSE06 single point with band energies (12 atoms, 45 k-points, bands at 2 k-points): 25 s on 16 vCPUs (AMD EPYC).", "Our DFT code, r²SCAN single point with band energies (12 atoms, 180 k-points, bands at 4 k-points): 11 s on 4 vCPUs (AMD EPYC).", "Our DFT code, r²SCAN DFPT Γ-point phonons, permittivity and Born charges with their ground state (12 atoms, 60 k-points, further k-points of its own for the field's response): 22 s on 16 vCPUs (AMD EPYC).", "pydefect, finite-size charge corrections, 6 runs: 2 to 3 s each on 4 vCPUs, summing to 15 s.", "Its runs, timed or not, include those on the perfect crystal, and the semilocal search for the defect's structures."]}}